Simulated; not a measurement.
{"formula": "YCuAuSi2", "space_group": "I-4m2", "property": "Bader charges", "method": {"name": "r²SCAN, with Bader's analysis of the density", "program": "our DFT code", "known_error": "In our tests on over 100 crystals, our DFT code's and VASP's mean charges of an element differed by 0.01 e in the median, and by about 0.3 e at most, in perchlorates, where our DFT code's match a calculation with all the electrons."}, "notes": ["A Bader charge is not an oxidation state: in a salt it's usually smaller, and in an alloy it also counts how the atoms share the space.", "Our own script averages the atoms' charges, and gives any maximum of the density on a bond between two like atoms of a non-metal or metalloid to those atoms.", "Electrons between the atoms, as in an electride, count as an atom's unless the density has a maximum there.", "The values leave out spin–orbit coupling."], "structure": {"cell": {"a": 4.075, "c": 10.213}, "sites": [["Y", "2a", 0, 0, 0], ["Cu", "2c", 0, 0.5, 0.25], ["Au", "2d", 0, 0.5, 0.75], ["Si", "4e", 0, 0, 0.387]], "relaxed_in": "r²SCAN", "starting_structure": "a calculated one from the Open Quantum Materials Database"}, "values": {"mean_charges_e": {"Y": 1.73, "Cu": -0.09, "Au": -1.25, "Si": -0.19}, "mean_basin_volumes_Å3": {"Y": 15.3, "Cu": 13.7, "Au": 22.5, "Si": 16.7}}, "ground_state": {"method": "r²SCAN", "program": "our DFT code", "energy_above_hull_meV_per_atom": 0, "magnetic_order": "none"}, "run_times": {"this_property": ["Our DFT code, r²SCAN single point with Bader charges (5 atoms, 1,125 k-points): 17 s on 4 vCPUs (AMD EPYC)."]}}